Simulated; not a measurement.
{"formula": "Sc2Mn", "space_group": "I4/mmm", "property": "magnetocrystalline anisotropy and orbital moments", "method": {"name": "r²SCAN with spin–orbit coupling, in the projected form, by second variation, summed by tetrahedra", "program": "dft", "known_error": "On 20 ferromagnetic metals in our tests, given their measured structures and orders, it had the measured easy direction for 16 and the anisotropy constant within a factor of two for 10, but another order can reverse its sign. r²SCAN has no unique form for spins that can tilt. On 60 random magnets with small cells, in the DFT code but with smearing, older PAW data and coarser k-meshes, the spin–orbit part in its multicollinear form, which we trust less, differed from the projected form's by a median of 21%, and had the other sign for 6. In the projected form, second variation came within 10% of self-consistent runs for 56 of the 58 of those that had both."}, "notes": ["The anisotropy is for 0 K, and includes the dipolar energy. We haven't tested the orbital moments against measurements.", "The remaining notes are on the crystal's structure and ground state.", "r²SCAN can give a metal moments that are too large, or that the real one lacks, and can choose the wrong order.", "r²SCAN's large moments on Mn made several metals' volumes over 5% too large in our tests."], "values": {"anisotropy_constant_MJ_per_m3": -0.22, "anisotropy_energy_meV_per_magnetic_atom": -0.088, "easy_plane_at_right_angles_to": "c", "direction_is_clear_of_the_k_point_error": true, "field_that_turns_it_out_of_the_plane_T": 1.4, "spin_magnetisation_T": 0.39, "orbital_moments_μB": {"spins along c": {"Sc": -0.003, "Mn": 0.012}, "spins along a": {"Sc": -0.002, "Mn": 0.009}}}, "structure": {"cell": {"a": 3.487, "c": 10.584}, "sites": [["Sc", "4e", 0, 0, 0.3495], ["Mn", "2a", 0, 0, 0]], "relaxed_in": "r²SCAN", "starting_structure": "a calculated one from the Alexandria database"}, "ground_state": {"method": "r²SCAN", "program": "dft", "energy_above_hull_meV_per_atom": 49, "magnetic_order": "ferrimagnetic"}, "notes_on_the_results": {"notes": ["Spin–orbit coupling is added to the collinear state by second variation. In r²SCAN the spin moments within atomic spheres are Sc −0.51, Mn 3.98 μB. The magnetic atoms are taken to be those of Mn.", "The spins lie in the plane at right angles to c. Along c they cost 0.088 meV per magnetic atom more, so K = −0.218 MJ/m³, to within about 0.007 from the k-points and how they are summed.", "In meV per magnetic atom, the energy along a less that along c is made of −0.015 from spin–orbit coupling in second variation with smearing, −0.002 from removing the smearing and −0.070 from the dipolar fields between the atoms (without a sample's shape). Half the change in each element's spin–orbit energy is Sc −0.008, Mn −0.008. That splits what two elements cause together equally between them, and would add up to the first part if second order were exact.", "Orbital moments are means over a site's atoms, projected on orthogonalised (Löwdin) atomic orbitals, in second variation, and positive where parallel to the atom's spin.", "As a magnet it has no easy axis, and so no magnetic hardness.", "The dipolar part is summed over the spin density of the run without spin–orbit coupling. It leaves out each atom's field on itself, taking an atom to be all the points that lie nearest to it. With touching spheres as the atoms, it would be −0.065 meV per magnetic atom, in place of −0.070.", "In its projected form, r²SCAN sees the spin density only along the direction that is being tested, so a tilt of the spins away from that direction has no exchange field.", "The finest k-mesh has 4,608 points. The directions' energies are summed on it by tetrahedra, which have no smearing but converge more slowly with the k-mesh. The density, the spin and orbital moments and the elements' shares have a Gaussian smearing of 0.1 eV. The PAW data and the cutoff, of 528 eV, are the defaults of the DFT code."]}, "run_times": {"this_property": ["r²SCAN single point (3 atoms, 576 k-points, spin-polarised): 6 s on 4 vCPUs (Intel Xeon).", "NumPy and SciPy, dipolar sum over the spin density: 1 s on 4 vCPUs (Intel Xeon).", "r²SCAN single point with force-theorem magnetic anisotropy, continued from the converged state (3 atoms, 576 k-points, 4,608-point k-mesh for the non-self-consistent bands, spin-polarised): 38 s on 4 vCPUs (Intel Xeon).", "Together these used 3.0 vCPU-minutes."]}}